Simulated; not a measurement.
{"formula": "InCrSe3", "space_group": "Pnma", "property": "magnetic ground state among collinear orders", "method": {"name": "r²SCAN+rVV10", "program": "dft", "known_error": "On insulators without a U in our tests, it told rightly whether a magnet has a net moment or is an antiferromagnet in 124 of 135, missed measured ordered moments by 0.4 μB on average, and gave an order to 9 of 22 that really have none. Its competing phases and elements may have used any of our builds. Put on one zero, their energies agreed within 0.13 meV per atom in nine of ten, but about one magnetic run in fifty ended in another state."}, "notes": ["The moments are spins alone, and a site's is that within a sphere whose radius is about 0.4 of its atom's shortest bond.", "A label such as Se1 counts that element's sites, in the structure's order.", "Without a U, the gap in r²SCAN+rVV10 of a compound with moments on an open d shell can be several times too narrow."], "caution": "Some of these results are doubtful; see the notes after them.", "structure": {"cell": {"a": 10.581, "b": 3.862, "c": 12.696}, "sites": [["In", "4c", 0.2238, 0.25, 0.1985], ["Cr", "4c", 0.4099, 0.25, 0.8911], ["Se", "4c", 0.2514, 0.25, 0.4004], ["Se", "4c", 0.4359, 0.25, 0.6861], ["Se", "4c", 0.4304, 0.25, 0.0911]], "relaxed_in": "r²SCAN+rVV10", "starting_structure": "a calculated one from the Alexandria database"}, "values": {"magnetic_order": "antiferromagnetic", "kind_of_order_is_decided_in_this_method": true, "net_moment_μB_per_formula_unit": 0.0, "site_moments_μB": {"Cr": [2.94, -2.94], "Se1": [0.1, -0.1], "Se2": [0.03, -0.03], "Se3": [0.1, -0.1]}, "list_of_orders": [{"order": "the ground state's order (spins opposed in none of the Cr–Cr pairs at 3.87 Å and all at 6.39 Å)", "energy_meV_per_magnetic_atom": -4.6}, {"order": "spins opposed in none of the Cr–Cr pairs at 3.87 Å and half at 6.39 Å", "energy_meV_per_magnetic_atom": -2.2}, {"order": "parallel spins", "energy_meV_per_magnetic_atom": 0}, {"order": "spins opposed in 1/4 of the Cr–Cr pairs at 3.87 Å and half at 6.39 Å", "energy_meV_per_magnetic_atom": 6.0}]}, "ground_state": {"method": "r²SCAN+rVV10", "program": "dft", "energy_above_hull_meV_per_atom": 31}, "notes_on_the_results": {"notes": ["By their coarse meshes of k-points, the list's energies can be several meV off.", "Spins are parallel out to 3.87 Å, and opposed in all of the Cr–Cr pairs at 6.39 Å and in none at 6.70 Å. The spins form (001) layers 2.8 to 3.6 Å apart, two up and two down.", "This is the lowest state found from 11 collinear starts. The list's distances and energies, per Cr, are from rougher runs with fewer k-points, on the structure relaxed from parallel spins. With the full k-points, and relaxed only where that promised a gain, this state lies 4.6 meV per Cr below parallel spins. Relaxing this order promised next to no gain, so its structure is the one to which the parallel start relaxed. The list leaves out further states, from +14.2 up."]}}